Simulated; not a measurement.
{"material": "amorphous SiO₂/largely crystalline HfO₂ with an oxide layer of 75% Ti and 25% Ge", "family": "dipole layers between amorphous silica and largely crystalline hafnia", "design": {"dopant": "Ti", "codopant": "Ge", "share": 25}, "added_cations_1e14_per_cm2": {"Ge": 1.81, "Ti": 5.44}, "method": "Learned potentials made this structure. NEP89 quenched the two films, and PET-MAD relaxed them, and then, with every mass set to 25 u, melted the middle of the stack at 5000 K, held it at 3200 K for 4.5 ps, cooled it to 1400 K in 9 ps and then to 100 K, and relaxed it. r²SCAN at 500 eV (PAW, Γ point, dipole correction) then relaxed it for up to 12 steps, towards 0.12 eV/Å. Atoms tagged 0 stayed where the potentials put them, and those tagged 2 moved as one body. The undoped stacks' and crystalline oxides' values were calculated beforehand in the DFT code, with the same PAW files. A threshold shift is the vacuum step of a blank, which is the same stack with a layer of HfO₂, less this stack's.", "check_against_measurements": "This method missed its check: for six elements, differences between mean shifts were 0.32 V off, where 0.25 was allowed and predicting no change gives 0.44. That supports a large change's direction, and not its size. The other quantities are unchecked. No measured shift was compared for Ge. Measured with Ti alone, in other stacks: about +0.25 V for 1 nm of its oxide (Maeng et al., Applied Physics Letters 96, 082905, 2010).", "limits": "There is no silicon channel, gate metal or fixed charge, and the layer was put at the interface by hand. The potentials have no explicit long-range electrostatics. PET-MAD's energies favour large dipoles more than r²SCAN's do, so it probably exaggerates differences between layers. The slab's free faces can set its gap. The melt's height is fixed by an assumed volume for each oxide, which the added thickness mostly repeats.", "note": "This is one small glass. Its step scatters from glass to glass by 0.6 to 1.2 V, depending on the layer, so only the mean of many is a prediction. A state's shares are as the DFT code divides it among the atoms, and another division would give other shares.", "zero_of_the_shifts": "The blank only adds HfO₂ to HfO₂, which should shift nothing, yet its vacuum step lies 0.26 ± 0.05 V from that of the stack with no layer, for an unknown cause. So the zero of these shifts is unsure by about that much, and those from the blank were mostly more negative than the measured ones. This layer's mean shift is negative from the blank and positive from the stack with no layer, so the calculation doesn't show which way it moves a threshold.", "threshold_shift_of_all_cells_V": {"mean": -0.078, "standard_error": 0.054, "cells": 124, "mean_from_the_stack_with_no_layer": 0.187}, "r2SCAN": {"vacuum_step_hafnia_less_silica_eV": -2.186, "slab_gap_eV": 2.1, "highest_filled_state_shares": {"Si": 0.04, "O": 0.96, "Hf": 0.0, "Ge": 0.0, "Ti": 0.0}, "lowest_empty_state_shares": {"Si": 0.0, "O": 0.19, "Hf": 0.03, "Ge": 0.0, "Ti": 0.77}, "threshold_shift_V": 0.273, "largest_force_left_eV_per_angstrom": 0.094, "dopants": {"Ge": {"effective_coordination_number": 3.99, "oxygen_bond_angstrom": 1.724, "share_of_its_oxygens_on_Si": 1.0, "share_of_its_oxygens_on_Hf": 0.0}, "Ti": {"effective_coordination_number": 4.14, "oxygen_bond_angstrom": 1.847, "share_of_its_oxygens_on_Si": 0.29, "share_of_its_oxygens_on_Hf": 0.71}}, "Si_O_Si_bridges": 39, "oxygens_on_one_Si": 19, "O_O_bonds": 0}, "structure_from_the_learned_potentials": {"cell_angstrom": [10.5, 10.5, 29.0], "elements": "Si Si O O O O Si Si O Si Si Si O O Si O O O O O Si Si Si O Si Si O O Si Si O Si O O O O O Si Si O O O O O O O O O O O Si O Si O O O Si O O O Si O O O O O O O O Si Si O O O O O O O O Hf Hf O Hf Hf O O Hf O O Hf Hf O O O Hf O O O O O O O Hf O O Hf Hf Hf Hf O O Hf Hf O O O Hf Hf O O O O O O Hf O O Hf Hf O O O O Hf O O Hf O O O Hf O Hf O O O O Ge O O O Ge Ti O O O O Ti Ti O O Ti O O Ti Ti O O", "tags": "010100010111011111010101011000001110111100011011101101011010000110011010122222112222222112211212121211111112222112212221112122121212211111221111111111111111111111111111", "positions_angstrom": [[0.085, 1.847, 6.287], [1.036, 8.155, 9.338], [5.733, 1.923, 8.949], [9.485, 2.937, 12.282], [9.48, 2.924, 5.656], [9.494, 8.159, 6.227], [8.336, 3.964, 6.282], [0.941, 8.247, 12.296], [6.788, 7.422, 5.997], [2.026, 0.196, 13.777], [5.297, 1.695, 10.598], [4.452, 9.929, 12.291], [6.843, 3.628, 5.708], [3.155, 6.025, 11.024], [4.283, 7.18, 11.192], [1.234, 1.288, 12.867], [5.286, 6.52, 12.302], [9.837, 8.206, 12.397], [8.656, 5.58, 6.178], [5.505, 7.56, 14.861], [0.212, 9.227, 6.578], [10.104, 4.166, 11.449], [4.4, 2.756, 8.554], [0.831, 1.72, 17.441], [8.275, 7.118, 6.659], [8.617, 7.897, 9.64], [1.396, 8.766, 10.808], [4.267, 8.167, 5.215], [3.259, 9.254, 5.966], [3.869, 7.798, 8.334], [1.657, 8.867, 5.854], [5.261, 3.991, 5.969], [6.826, 1.878, 14.825], [7.749, 7.202, 10.818], [7.629, 7.379, 13.616], [4.216, 2.88, 5.344], [5.918, 9.543, 12.979], [8.425, 2.293, 15.172], [6.562, 8.533, 14.048], [3.967, 2.85, 10.115], [1.594, 2.156, 5.738], [10.28, 0.24, 6.091], [2.362, 7.375, 8.762], [4.74, 7.709, 9.725], [1.422, 9.25, 13.448], [8.092, 7.309, 8.279], [8.65, 1.498, 9.439], [3.759, 8.494, 12.006], [5.318, 2.477, 12.171], [3.715, 9.208, 7.536], [0.95, 0.254, 16.708], [8.323, 9.475, 9.718], [5.203, 6.975, 5.894], [9.296, 5.384, 12.158], [8.313, 3.641, 7.863], [9.264, 0.235, 11.706], [8.175, 0.402, 10.489], [0.012, 2.103, 7.888], [10.172, 7.328, 9.698], [4.516, 6.73, 7.334], [3.172, 1.799, 6.015], [5.078, 5.465, 5.269], [3.427, 1.845, 7.626], [1.193, 4.36, 11.752], [9.881, 3.817, 9.886], [3.462, 0.288, 5.458], [4.916, 3.97, 7.581], [3.614, 0.2, 13.464], [4.414, 0.312, 10.962], [9.313, 2.744, 8.756], [2.242, 5.471, 12.248], [0.502, 9.185, 8.196], [3.956, 5.728, 15.885], [4.3, 4.279, 21.972], [1.824, 2.524, 23.73], [4.633, 6.029, 23.783], [9.883, 2.522, 23.784], [1.824, 6.026, 23.73], [5.968, 4.535, 14.098], [6.806, 4.345, 19.689], [3.19, 9.526, 22.256], [7.073, 9.527, 23.728], [5.778, 7.775, 23.358], [0.526, 4.271, 23.359], [4.3, 0.777, 21.973], [1.772, 7.776, 21.771], [0.525, 7.772, 23.358], [5.894, 1.556, 18.003], [10.142, 0.373, 19.205], [0.529, 0.772, 23.359], [8.441, 9.525, 22.256], [10.035, 9.947, 16.681], [5.623, 2.5, 20.246], [9.553, 0.773, 21.972], [9.54, 2.561, 18.422], [7.023, 7.772, 21.771], [8.143, 6.103, 20.154], [1.824, 9.524, 23.73], [8.083, 9.474, 20.176], [7.074, 6.028, 23.731], [5.455, 7.914, 17.785], [2.618, 9.499, 20.097], [1.693, 4.305, 19.545], [8.295, 4.305, 18.36], [3.478, 1.002, 18.485], [9.398, 6.132, 18.524], [2.817, 4.154, 15.715], [3.189, 6.028, 22.257], [5.775, 0.775, 23.359], [4.632, 9.525, 23.783], [7.07, 2.524, 23.728], [1.725, 7.625, 19.658], [6.803, 0.704, 19.689], [9.883, 6.023, 23.781], [1.773, 4.275, 21.773], [6.383, 5.84, 16.784], [8.44, 2.522, 22.258], [8.44, 6.023, 22.256], [4.63, 2.528, 23.785], [5.425, 9.613, 19.661], [0.103, 4.337, 17.696], [7.99, 7.722, 18.1], [9.55, 4.271, 21.973], [2.959, 2.676, 20.118], [3.19, 2.527, 22.256], [7.022, 0.774, 21.772], [8.17, 2.342, 19.974], [5.775, 4.276, 23.36], [6.522, 0.47, 16.407], [7.02, 4.277, 21.774], [5.684, 6.136, 19.657], [1.773, 0.777, 21.772], [9.551, 7.774, 21.969], [6.677, 7.926, 19.696], [2.87, 4.238, 17.801], [2.987, 5.926, 20.061], [3.909, 9.5, 18.11], [7.599, 10.281, 17.95], [4.301, 7.777, 21.97], [9.883, 9.523, 23.783], [1.676, 0.911, 19.51], [7.214, 9.262, 15.362], [4.445, 5.974, 17.953], [10.417, 8.047, 18.815], [8.754, 3.846, 15.006], [9.355, 1.243, 14.378], [0.484, 2.708, 19.837], [9.999, 1.376, 12.757], [1.844, 9.899, 17.767], [9.408, 6.374, 16.429], [5.31, 4.108, 18.292], [8.644, 6.965, 12.276], [5.398, 2.822, 13.873], [1.435, 6.779, 12.745], [1.74, 0.484, 15.33], [3.961, 2.717, 14.999], [3.016, 7.556, 18.112], [10.011, 4.795, 15.942], [6.797, 7.452, 16.575], [3.246, 5.021, 13.487], [4.778, 10.138, 16.461], [9.329, 9.516, 18.334], [0.47, 5.886, 19.777], [8.471, 1.899, 16.74], [4.889, 5.926, 14.002], [4.476, 2.555, 18.862], [6.774, 0.908, 11.025], [1.04, 4.624, 15.049]]}, "structure_after_r2SCAN": {"cell_angstrom": [10.5, 10.5, 29.0], "elements": "Si Si O O O O Si Si O Si Si Si O O Si O O O O O Si Si Si O Si Si O O Si Si O Si O O O O O Si Si O O O O O O O O O O O Si O Si O O O Si O O O Si O O O O O O O O Si Si O O O O O O O O Hf Hf O Hf Hf O O Hf O O Hf Hf O O O Hf O O O O O O O Hf O O Hf Hf Hf Hf O O Hf Hf O O O Hf Hf O O O O O O Hf O O Hf Hf O O O O Hf O O Hf O O O Hf O Hf O O O O Ge O O O Ge Ti O O O O Ti Ti O O Ti O O Ti Ti O O", "tags": "010100010111011111010101011000001110111100011011101101011010000110011010122222112222222112211212121211111112222112212221112122121212211111221111111111111111111111111111", "positions_angstrom": [[0.085, 1.847, 6.287], [1.04, 8.157, 9.328], [5.733, 1.923, 8.949], [9.538, 2.917, 12.305], [9.48, 2.924, 5.656], [9.494, 8.159, 6.227], [8.336, 3.964, 6.282], [0.948, 8.224, 12.269], [6.788, 7.422, 5.997], [2.028, 0.14, 13.78], [5.28, 1.65, 10.576], [4.451, 9.879, 12.288], [6.843, 3.628, 5.708], [3.178, 5.991, 10.97], [4.302, 7.146, 11.163], [1.245, 1.242, 12.88], [5.304, 6.456, 12.259], [9.847, 8.185, 12.41], [8.656, 5.58, 6.178], [5.495, 7.452, 14.816], [0.212, 9.227, 6.578], [10.118, 4.14, 11.439], [4.4, 2.756, 8.554], [0.709, 1.569, 17.45], [8.275, 7.118, 6.659], [8.639, 7.882, 9.632], [1.396, 8.778, 10.796], [4.267, 8.167, 5.215], [3.259, 9.254, 5.966], [3.869, 7.798, 8.334], [1.657, 8.867, 5.854], [5.261, 3.991, 5.969], [6.758, 1.741, 14.776], [7.772, 7.181, 10.807], [7.64, 7.33, 13.589], [4.216, 2.88, 5.344], [5.912, 9.486, 12.984], [8.346, 2.154, 15.148], [6.556, 8.452, 14.029], [3.951, 2.81, 10.114], [1.594, 2.156, 5.738], [10.28, 0.24, 6.091], [2.362, 7.375, 8.762], [4.754, 7.715, 9.716], [1.44, 9.193, 13.444], [8.092, 7.309, 8.279], [8.649, 1.508, 9.457], [3.768, 8.436, 12.008], [5.326, 2.425, 12.148], [3.715, 9.208, 7.536], [0.842, 0.13, 16.667], [8.365, 9.459, 9.709], [5.203, 6.975, 5.894], [9.327, 5.356, 12.171], [8.313, 3.641, 7.863], [9.259, 0.221, 11.7], [8.18, 0.38, 10.473], [0.012, 2.103, 7.888], [10.191, 7.305, 9.699], [4.516, 6.73, 7.334], [3.172, 1.799, 6.015], [5.078, 5.465, 5.269], [3.427, 1.845, 7.626], [1.213, 4.323, 11.7], [9.876, 3.81, 9.884], [3.462, 0.288, 5.458], [4.916, 3.97, 7.581], [3.619, 0.143, 13.477], [4.393, 0.274, 10.968], [9.313, 2.744, 8.756], [2.247, 5.444, 12.175], [0.502, 9.185, 8.196], [3.904, 5.659, 15.82], [4.085, 4.128, 21.932], [1.608, 2.372, 23.69], [4.417, 5.877, 23.744], [9.667, 2.37, 23.744], [1.608, 5.875, 23.691], [5.96, 4.449, 14.073], [6.622, 4.204, 19.654], [2.974, 9.374, 22.217], [6.857, 9.376, 23.688], [5.562, 7.623, 23.318], [0.311, 4.12, 23.32], [4.085, 0.625, 21.933], [1.557, 7.625, 21.731], [0.31, 7.621, 23.318], [5.766, 1.438, 17.958], [9.988, 0.215, 19.174], [0.313, 0.62, 23.32], [8.225, 9.373, 22.217], [9.924, 9.825, 16.637], [5.446, 2.344, 20.226], [9.337, 0.622, 21.932], [9.383, 2.43, 18.395], [6.807, 7.621, 21.731], [7.959, 5.971, 20.112], [1.608, 9.373, 23.69], [7.905, 9.33, 20.143], [6.859, 5.876, 23.691], [5.323, 7.776, 17.737], [2.431, 9.347, 20.065], [1.543, 4.173, 19.472], [8.131, 4.156, 18.365], [3.354, 0.826, 18.492], [9.221, 5.987, 18.479], [2.74, 4.123, 15.603], [2.974, 5.877, 22.217], [5.56, 0.623, 23.319], [4.416, 9.374, 23.744], [6.855, 2.373, 23.689], [1.558, 7.484, 19.615], [6.64, 0.554, 19.65], [9.668, 5.871, 23.742], [1.557, 4.124, 21.734], [6.299, 5.695, 16.777], [8.224, 2.371, 22.218], [8.225, 5.872, 22.217], [4.414, 2.377, 23.745], [5.263, 9.47, 19.623], [-0.082, 4.191, 17.606], [7.851, 7.608, 18.082], [9.335, 4.119, 21.933], [2.788, 2.547, 20.055], [2.974, 2.376, 22.217], [6.807, 0.623, 21.733], [7.997, 2.183, 19.941], [5.56, 4.125, 23.32], [6.403, 0.354, 16.371], [6.805, 4.125, 21.734], [5.514, 5.996, 19.602], [1.557, 0.626, 21.732], [9.336, 7.622, 21.93], [6.512, 7.784, 19.657], [2.686, 4.217, 17.688], [2.793, 5.78, 20.045], [3.776, 9.348, 18.058], [7.45, 10.149, 17.92], [4.086, 7.626, 21.93], [9.667, 9.371, 23.744], [1.515, 0.761, 19.465], [7.156, 9.146, 15.386], [4.304, 5.844, 17.89], [10.267, 7.903, 18.762], [8.655, 3.71, 15.003], [9.342, 1.166, 14.362], [0.317, 2.584, 19.792], [10.012, 1.34, 12.751], [1.724, 9.749, 17.712], [9.236, 6.265, 16.402], [5.125, 3.966, 18.269], [8.672, 6.937, 12.252], [5.361, 2.747, 13.844], [1.446, 6.747, 12.678], [1.682, 0.412, 15.328], [3.885, 2.668, 14.924], [2.888, 7.409, 18.095], [9.909, 4.719, 15.865], [6.683, 7.316, 16.549], [3.226, 4.984, 13.429], [4.664, 10.008, 16.432], [9.184, 9.376, 18.27], [0.296, 5.731, 19.707], [8.357, 1.738, 16.709], [4.884, 5.84, 13.939], [4.331, 2.388, 18.834], [6.757, 0.838, 10.996], [0.961, 4.629, 14.991]]}, "run_times": ["melt and quench of 2 cells with the learned potential PET-MAD, 64 runs (168 atoms): 2,078 to 5,121 s each on 4 vCPUs (AMD EPYC, Intel Xeon).", "r²SCAN relaxation, 128 runs (168 atoms): 101 to 669 s each on 16 vCPUs (AMD EPYC, Intel Xeon).", "HSE06 single point, 4 runs (168 atoms): 376 to 597 s each on 16 vCPUs (AMD EPYC)."]}